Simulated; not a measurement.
{"formula": "NaFePO4", "space_group": "Pnma", "property": "altermagnetism and spin splitting", "method": {"name": "r²SCAN+U (U = 2.5 eV on Fe)", "program": "dft", "known_error": "Its classing of a given order agreed with a second analysis for all 137 antiferromagnets in our tests, so it is as sure as the calculated order and structure."}, "notes": ["In the calculated order, spins are opposed in half of the Fe–Fe pairs at 4.45 Å and in half at 4.49 Å. The real crystal's pattern can be another.", "The remaining notes are on the crystal's structure and ground state.", "In our tests on oxides, the gap in r²SCAN with a U missed measured ones by 0.5 eV on average, and was about as often too wide as too narrow.", "r²SCAN+U can choose the wrong magnetic order, or give one to a crystal that really has none."], "caution": "The crystal's structure or ground state is in some doubt; see the notes after the results.", "values": {"is_altermagnet": false, "largest_spin_moment_within_a_sphere_μB": 3.4, "best_other_order_less_best_altermagnet_meV_per_magnetic_atom": -4.4}, "structure": {"cell": {"a": 10.137, "b": 6.267, "c": 5.112}, "sites": [["Na", "4a", 0, 0, 0], ["Fe", "4c", 0.1584, 0.25, 0.4927], ["P", "4c", 0.3151, 0.25, 0.9861], ["O", "4c", 0.1675, 0.25, 0.8993], ["O", "4c", 0.3305, 0.25, 0.2861], ["O", "8d", 0.1171, 0.5499, 0.3741]], "relaxed_in": "r²SCAN+U (U = 2.5 eV on Fe)", "starting_structure": "a calculated one from the Materials Project"}, "ground_state": {"method": "r²SCAN+U", "program": "dft", "energy_above_hull_meV_per_atom": 45, "magnetic_order": "antiferromagnetic"}, "notes_on_the_results": {"notes": ["It isn't an altermagnet, since a translation takes one spin's atoms to the other's, which makes the two spins' bands the same at every k-point. Of the orders that were searched, the best altermagnet lies 4.4 meV per Fe higher. That compares the best order of each sort on the structure and k-points of the search's rougher runs, and so leaves out what each gains by relaxing.", "The remaining notes are on the crystal's structure and ground state.", "The crystal lies 45 meV per atom above another structure of this formula, a measured one (COD 4001804) in space group Pnma too but with its atoms arranged differently."]}}